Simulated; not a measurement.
{"formula": "Li4FeSbPo2O12", "space_group": "P1", "property": "Mössbauer parameters", "of": {"nucleus": "121Sb"}, "method": {"name": "r²SCAN", "program": "dft", "known_error": "In our tests its isomer shifts missed 16 measured ones by 0.5 mm/s on average, and its quadrupole couplings missed 83 measured ones of various elements, three of them Sb's, by 10% in the median."}, "notes": ["The parameters are for atoms at rest. Velocities are for the γ ray of 37.13 keV. The coupling is eQVzz, for the ground level's tabulated quadrupole moment Q of −543 mb (Stone, IAEA, INDC(NDS)-0833, 2021).", "The hyperfine field rests on the calculated magnetic order, leaves out its orbital and dipolar parts, and isn't given as a value. At Sb in Pd₂MnSb it was 15% too large (Phys. Rev. C 13, OSTI 7362589).", "The isomer shift is against InSb, from the density at the nucleus by a straight line that is fitted to the measured shifts of 16 sites. In our tests that line put InSb itself at +0.47 mm/s, and not at zero. How well it ranks similar crystals hasn't been tested.", "Spin–orbit coupling is left out, which can move the gradients at and beside Sb and Po. In our tests it moved some heavy elements' by next to nothing, and Bi's in Bi₂Se₃ by over half.", "The gradients are those of the magnetic state, whose order, uneven filling of the orbitals or slight distortion can give a site a gradient or an asymmetry that the structure's symmetry forbids.", "The remaining notes are on the crystal's structure and ground state.", "Nearly all the compounds of Po from which the hull is built are copies of like elements' compounds, so a missing competing phase is likelier than usual.", "r²SCAN can choose the wrong magnetic order, or give one to a crystal that really has none."], "caution": "The crystal's structure or ground state is in some doubt; see the notes after the results.", "structure": {"cell": {"a": 5.18, "b": 5.494, "c": 7.573, "alpha": 94.58, "beta": 89.84, "gamma": 90.09}, "sites": [["Li", "1a", 0, 0, 0], ["Li", "1a", 0.0041, 0.9866, 0.5357], ["Li", "1a", 0.5033, 0.5281, 0.9987], ["Li", "1a", 0.5077, 0.5204, 0.5306], ["Fe", "1a", 0.5027, 0.9451, 0.8012], ["Sb", "1a", 0.0039, 0.4325, 0.3001], ["Po", "1a", 0.0044, 0.4362, 0.8006], ["Po", "1a", 0.5023, 0.9371, 0.3013], ["O", "1a", 0.1492, 0.403, 0.5413], ["O", "1a", 0.1612, 0.103, 0.2372], ["O", "1a", 0.2068, 0.7436, 0.8741], ["O", "1a", 0.3154, 0.2359, 0.8761], ["O", "1a", 0.3279, 0.5944, 0.2367], ["O", "1a", 0.3718, 0.9025, 0.5512], ["O", "1a", 0.6379, 0.9082, 0.0541], ["O", "1a", 0.7004, 0.2487, 0.3917], ["O", "1a", 0.6736, 0.6141, 0.7542], ["O", "1a", 0.8183, 0.7321, 0.3892], ["O", "1a", 0.8261, 0.1003, 0.7535], ["O", "1a", 0.8578, 0.4125, 0.0623]], "relaxed_in": "r²SCAN", "starting_structure": "a guess, made by putting other elements into another crystal's structure, with its cell estimated from like compounds, by learned potentials and a fit to DFT's volumes"}, "values": {"sites": {"Sb": {"isomer_shift_mm_per_s": 8.11, "quadrupole_coupling_mm_per_s": 1.59, "Vzz_1e21_V_per_m2": -3.63, "asymmetry": 0.05, "Vzz_axis": "towards a neighbouring O", "contact_hyperfine_field_T": null}}}, "ground_state": {"method": "r²SCAN", "program": "dft", "energy_above_hull_meV_per_atom": 97, "magnetic_order": "antiferromagnetic"}, "notes_on_the_results": {"notes": ["At Sb the calculation gives a contact hyperfine field of size 0.6 T.", "By Löwdin's projections, Sb's valence shell holds 0.97 s and 1.77 p electrons, of which the p orbital along the axis of Vzz holds 0.59 electrons, and the two across it 0.59 each on average. These counts move charge from anions to cations, so they compare only between sites with like neighbours, and to about 0.03 electron. In our tests an imbalance of under 0.2 electron followed the gradient poorly. In a few test crystals an s electron was worth about −19 mm/s of shift, and a p electron +1.", "The remaining notes are on the crystal's structure and ground state.", "The ground state's band edges weren't searched for again with spin–orbit coupling, so its gap with that may be too wide.", "Without a U, the gap in r²SCAN of a compound with moments on an open d shell can be several times too narrow."]}, "run_times": {"this_property": ["r²SCAN single point with electric field gradients (40 atoms, 100 k-points, spin-polarised): 2.5 min on 16 vCPUs (Intel Xeon).", "r²SCAN single point (40 atoms, 100 k-points, spin-polarised): 2.9 min on 16 vCPUs (Intel Xeon).", "Together these used 86 vCPU-minutes."]}}